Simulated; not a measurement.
{"series": "Cl on P's site in different crystals, at a charge of +2, as a scatterer of heat", "what_changes": "the host, in order of its own conductivity", "about": "These values are gathered from the members' own records, and the series may have further members that aren't given here. A pair of members is compared in the methods that have both. The methods disagree on it if two put it in opposite orders, each by more than any stated margin, and it's otherwise too close to tell if one is within that margin. Signs are counted likewise. A percentage is null where the mean size is within the margin. Agreement between methods doesn't show that they're right.", "quantities": [{"quantity": "the thermal resistivity that 1e20 defects per cm³ add at 300 K, in m K/kW", "methods_and_checks": ["Each value is from VASP's force constants in that method, our T-matrix for one defect, and phono3py's Boltzmann equation, with our own sum over the three lowest branches. HSE06 and PBEsol take part of their force constants from r²SCAN, so the three aren't independent. Scattering by free carriers is left out, and for dopants that give them the measured added resistivity is typically four times r²SCAN's. For other impurities r²SCAN's is typically off by a factor of 1.6, either way. Both missed our pass mark of 1.5. Defects nearly always lower the conductivity, so the tally of signs says little here."], "members": [{"member": "InP", "r²SCAN": 32.5, "HSE06": 34.1, "PBEsol": 32.2}, {"member": "GaP", "r²SCAN": 17.8, "HSE06": 18.2, "PBEsol": 16.9}, {"member": "AlP", "r²SCAN": 9.66, "HSE06": 9.93, "PBEsol": 10.2}, {"member": "BP", "r²SCAN": 4.22, "HSE06": 3.89, "PBEsol": 4.0}], "agreement": {"all methods": {"on_each_member's_sign": {"agree": 4, "disagree": 0}, "on_each_pair's_order": {"agree": 6, "disagree": 0}}, "HSE06 against r²SCAN": {"on_each_member's_sign": {"agree": 4, "disagree": 0}, "on_each_pair's_order": {"agree": 6, "disagree": 0}, "mean_difference": 0.485, "mean_absolute_difference_as_percent_of_the_mean_size": 4.1, "mean_absolute_difference_in_changes_between_members_as_percent_of_their_mean_size": 6.4}, "PBEsol against r²SCAN": {"on_each_member's_sign": {"agree": 4, "disagree": 0}, "on_each_pair's_order": {"agree": 6, "disagree": 0}, "mean_difference": -0.22, "mean_absolute_difference_as_percent_of_the_mean_size": 3.1, "mean_absolute_difference_in_changes_between_members_as_percent_of_their_mean_size": 4.7}}}, {"quantity": "the fall in the conductivity, as a mean over directions, at 300 K with 1e20 defects per cm³, in per cent", "methods_and_checks": ["Each value is from VASP's force constants in that method, our T-matrix for one defect, and phono3py's Boltzmann equation, with our own sum over the three lowest branches. HSE06 and PBEsol take part of their force constants from r²SCAN, so the three aren't independent. Scattering by free carriers is left out, and for dopants that give them the measured added resistivity is typically four times r²SCAN's. For other impurities r²SCAN's is typically off by a factor of 1.6, either way. Both missed our pass mark of 1.5. Defects nearly always lower the conductivity, so the tally of signs says little here."], "members": [{"member": "InP", "r²SCAN": 67.3, "HSE06": 70.5, "PBEsol": 62.8}, {"member": "GaP", "r²SCAN": 64.6, "HSE06": 67.3, "PBEsol": 62.4}, {"member": "AlP", "r²SCAN": 50.9, "HSE06": 51.5, "PBEsol": 46.2}, {"member": "BP", "r²SCAN": 65.6, "HSE06": 66.6, "PBEsol": 65.5}], "agreement": {"margin": 1.0, "all methods": {"on_each_member's_sign": {"agree": 4, "disagree": 0}, "on_each_pair's_order": {"agree": 3, "disagree": 1, "too_close_to_tell": 2}}, "HSE06 against r²SCAN": {"on_each_member's_sign": {"agree": 4, "disagree": 0}, "on_each_pair's_order": {"agree": 5, "disagree": 0, "too_close_to_tell": 1}, "mean_difference": 1.88, "mean_absolute_difference_as_percent_of_the_mean_size": 3.0, "mean_absolute_difference_in_changes_between_members_as_percent_of_their_mean_size": 18.9}, "PBEsol against r²SCAN": {"on_each_member's_sign": {"agree": 4, "disagree": 0}, "on_each_pair's_order": {"agree": 3, "disagree": 1, "too_close_to_tell": 2}, "mean_difference": -2.87, "mean_absolute_difference_as_percent_of_the_mean_size": 4.6, "mean_absolute_difference_in_changes_between_members_as_percent_of_their_mean_size": 32.1}}}, {"quantity": "the guest's mean stiffness against being moved alone, as a change in per cent from that of the atom that it replaces", "methods_and_checks": ["Each value is from VASP's force constants in that method, our T-matrix for one defect, and phono3py's Boltzmann equation, with our own sum over the three lowest branches. HSE06 and PBEsol take part of their force constants from r²SCAN, so the three aren't independent. Scattering by free carriers is left out, and for dopants that give them the measured added resistivity is typically four times r²SCAN's. For other impurities r²SCAN's is typically off by a factor of 1.6, either way. Both missed our pass mark of 1.5."], "members": [{"member": "InP", "r²SCAN": -82.0, "HSE06": -83.0, "PBEsol": -82.0}, {"member": "GaP", "r²SCAN": -81.0, "HSE06": -82.0, "PBEsol": -81.0}, {"member": "AlP", "r²SCAN": -81.0, "HSE06": -81.0, "PBEsol": -80.0}, {"member": "BP", "r²SCAN": -75.0, "HSE06": -74.0, "PBEsol": -74.0}], "agreement": {"margin": 2.0, "all methods": {"on_each_member's_sign": {"agree": 4, "disagree": 0}, "on_each_pair's_order": {"agree": 3, "disagree": 0, "too_close_to_tell": 3}}, "HSE06 against r²SCAN": {"on_each_member's_sign": {"agree": 4, "disagree": 0}, "on_each_pair's_order": {"agree": 3, "disagree": 0, "too_close_to_tell": 3}, "mean_difference": -0.25, "mean_absolute_difference_as_percent_of_the_mean_size": 0.9, "mean_absolute_difference_in_changes_between_members_as_percent_of_their_mean_size": 33.3}, "PBEsol against r²SCAN": {"on_each_member's_sign": {"agree": 4, "disagree": 0}, "on_each_pair's_order": {"agree": 3, "disagree": 0, "too_close_to_tell": 3}, "mean_difference": 0.5, "mean_absolute_difference_as_percent_of_the_mean_size": 0.6, "mean_absolute_difference_in_changes_between_members_as_percent_of_their_mean_size": 19.0}}}]}